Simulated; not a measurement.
{"formula": "C16H24Br2O8", "space_group": "P-1", "property": "Bader charges", "method": {"name": "r²SCAN+rVV10, with Bader's analysis of the density", "program": "our DFT code", "known_error": "In our tests on over 100 crystals, our DFT code's and VASP's mean charges of an element differed by 0.01 e in the median, and by about 0.3 e at most, in perchlorates, where our DFT code's match a calculation with all the electrons."}, "notes": ["Sites are numbered by element in the order of the structure's list, and are given only where an element's atoms differ by 0.05 e or more.", "A Bader charge is not an oxidation state: in a salt it's usually smaller, and in an alloy it also counts how the atoms share the space.", "Our own script averages the atoms' charges, and gives any maximum of the density on a bond between two like atoms of a non-metal or metalloid to those atoms.", "The remaining notes are on the crystal's structure and ground state.", "In a crystal of molecules, the gap in r²SCAN+rVV10 was typically 35 to 45% narrower than by G₀W₀ in our tests."], "values": {"mean_charges_e": {"C": 0.4, "H": 0.13, "O": -1.2, "Br": -0.03}, "charges_of_unlike_sites_e": {"C1": -0.06, "C2": 0.03, "C3": 0.69, "C4": -0.02, "C5": 1.7, "C6": 0.0, "C7": 0.4, "C8": 0.5, "H1": 0.01, "H2": 0.01, "H3": 0.03, "H4": 0.03, "H5": 0.06, "H6": 0.02, "H7": 0.05, "H8": 0.63, "H9": 0.66, "H10": 0.02, "H11": 0.06, "H12": 0.03, "O1": -1.14, "O2": -1.23, "O3": -1.24, "O4": -1.19}, "mean_basin_volumes_Å3": {"C": 8.3, "H": 5.9, "O": 15.8, "Br": 32.7}}, "structure": {"cell": {"a": 7.581, "b": 7.99, "c": 8.943, "alpha": 115.59, "beta": 97.42, "gamma": 98.96}, "sites": [["C", "2i", 0.073, 0.0355, 0.1638], ["C", "2i", 0.099, 0.0851, 0.9215], ["C", "2i", 0.1765, 0.1222, 0.0868], ["C", "2i", 0.1649, 0.5933, 0.3673], ["C", "2i", 0.2071, 0.1863, 0.8436], ["C", "2i", 0.2783, 0.6877, 0.9614], ["C", "2i", 0.2992, 0.4903, 0.8514], ["C", "2i", 0.3642, 0.6858, 0.4539], ["H", "2i", 0.0819, 0.6979, 0.4116], ["H", "2i", 0.1148, 0.4756, 0.3943], ["H", "2i", 0.1341, 0.691, 0.9444], ["H", "2i", 0.1473, 0.5376, 0.2299], ["H", "2i", 0.2426, 0.4409, 0.7169], ["H", "2i", 0.3337, 0.7332, 0.0955], ["H", "2i", 0.3517, 0.788, 0.9255], ["H", "2i", 0.3482, 0.8849, 0.6762], ["H", "2i", 0.4201, 0.2209, 0.2472], ["H", "2i", 0.4177, 0.7966, 0.4193], ["H", "2i", 0.4406, 0.477, 0.8664], ["H", "2i", 0.4473, 0.5806, 0.4166], ["O", "2i", 0.1939, 0.3653, 0.9057], ["O", "2i", 0.2968, 0.1149, 0.7392], ["O", "2i", 0.3431, 0.2398, 0.1584], ["O", "2i", 0.3906, 0.7667, 0.6354], ["Br", "2i", 0.1732, 0.0774, 0.3852]], "relaxed_in": "r²SCAN+rVV10", "starting_structure": "a measured one from the Crystallography Open Database"}, "ground_state": {"method": "r²SCAN+rVV10", "program": "our DFT code", "energy_above_hull_meV_per_atom": 201, "magnetic_order": "none"}, "notes_on_the_results": {"notes": ["The remaining notes are on the crystal's structure and ground state.", "Its volume ends 6% smaller than in the measured structure from which it began. The calculation leaves out thermal and zero-point expansion."]}, "run_times": {"this_property": ["Our DFT code, r²SCAN+rVV10 single point with Bader charges (50 atoms, 96 k-points): 33 s on 16 vCPUs (AMD EPYC)."]}}